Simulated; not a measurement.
{"formula": "Mg8IrAg2", "space_group": "C2/m", "property": "Bader charges", "method": {"name": "r²SCAN, with Bader's analysis of the density", "program": "our DFT code", "known_error": "In our tests on over 100 crystals, our DFT code's and VASP's mean charges of an element differed by 0.01 e in the median, and by about 0.3 e at most, in perchlorates, where our DFT code's match a calculation with all the electrons."}, "notes": ["A Bader charge is not an oxidation state: in a salt it's usually smaller, and in an alloy it also counts how the atoms share the space.", "Our own script averages the atoms' charges, and gives any maximum of the density on a bond between two like atoms of a non-metal or metalloid to those atoms.", "Electrons between the atoms, as in an electride, count as an atom's unless the density has a maximum there.", "The values leave out spin–orbit coupling."], "values": {"mean_charges_e": {"Mg": 1.44, "Ir": -5.34, "Ag": -3.09}, "mean_basin_volumes_Å3": {"Mg": 7.6, "Ir": 59.6, "Ag": 46.0}}, "structure": {"cell": {"a": 14.997, "b": 4.61, "c": 6.665, "beta": 112.85}, "sites": [["Mg", "4i", 0.1094, 0, 0.4232], ["Mg", "4i", 0.1599, 0, 0.9191], ["Mg", "4i", 0.3252, 0, 0.772], ["Mg", "4i", 0.4795, 0, 0.2184], ["Ir", "2a", 0, 0, 0], ["Ag", "4i", 0.3133, 0, 0.3307]], "relaxed_in": "r²SCAN", "starting_structure": "a calculated one from the Alexandria database"}, "ground_state": {"method": "r²SCAN", "program": "our DFT code", "energy_above_hull_meV_per_atom": 44, "magnetic_order": "none"}, "run_times": {"this_property": ["Our DFT code, r²SCAN single point with Bader charges (11 atoms, 432 k-points): 24 s on 16 vCPUs (Intel Xeon)."]}}